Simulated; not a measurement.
{"formula": "YMg2Ti3S8", "space_group": "R-3m", "property": "orbital make-up of the electronic states", "method": {"name": "r²SCAN, with Löwdin's projections of the states", "program": "our DFT code", "known_error": "In our tests on 61 crystals, our DFT code and VASP agreed within 0.05 eV on a centre and 1 point on a share nine times in ten, but another choice of orbitals often changes a share by 10 to 60% of itself, and typically moves a centre by 0.1 eV, or by 0.3 for an early metal's d and 0.7 for a metal's p."}, "notes": ["Our DFT code projects the states on free atoms' orbitals, made orthogonal by Löwdin's method, and our own script averages over energy, so counts and shares are approximate.", "A shell's centre is the mean energy of the middle 80% of its filled states, over all its element's atoms, and its marks are the means around their 10% and 90% points. Its count includes its share of the bonds, so a formally empty shell has one too.", "Energies are from the valence-band top, and states are counted down to −17 eV. A shell may have gaps between its marks, so its centre is a mean and needn't be a level. Weight in a distant band can pull a mark far out, and the centre too.", "The shares of the highest filled and the lowest empty state are means over any states that are degenerate with them. Those within 0.3 eV can differ, since a flatter band nearby can outweigh that state.", "The rest of the states lies in shells that aren't named, such as most elements' outer s, or in no orbital, as between the atoms. Most metals' empty p shells aren't projected on, so their neighbours' counts and shares take in part of that weight.", "The d shell of Y is wide enough to take in part of the neighbours' states, so its weight in the filled states can be too high.", "The remaining notes are on the crystal's structure and ground state.", "r²SCAN can choose the wrong magnetic order, or give one to a crystal that really has none."], "caution": "The crystal's structure or ground state is in some doubt; see the notes after the results.", "structure": {"cell": {"a": 7.385, "c": 18.716}, "sites": [["Y", "3a", 0, 0, 0], ["Mg", "6c", 0, 0, 0.3719], ["Ti", "9d", 0.5, 0, 0.5], ["S", "6c", 0, 0, 0.2402], ["S", "18h", 0.1604, 0.8396, 0.0931]], "relaxed_in": "r²SCAN", "starting_structure": "a calculated one from the Materials Project"}, "values": {"filled_shells": {"Y 4d": {"electrons_per_atom": 1.8, "centre_eV": null, "lower_mark_eV": null, "upper_mark_eV": -2.7}, "Ti 3d": {"electrons_per_atom": 2.6, "centre_eV": -2.71, "lower_mark_eV": null, "upper_mark_eV": -0.1}, "S 3p": {"electrons_per_atom": 4.9, "centre_eV": -3.69, "lower_mark_eV": -5.2, "upper_mark_eV": -2.2}}, "shares_within_0.3_eV_of_the_valence_band_top_percent": {"Ti 3d": 86, "S 3p": 10, "the rest": 4}, "shares_within_0.3_eV_of_the_conduction_band_bottom_percent": {"Ti 3d": 80, "S 3p": 9, "Y 4d": 7, "the rest": 4}, "shares_of_the_highest_filled_state_percent": {"Ti 3d": 88, "S 3p": 10, "the rest": 2}, "shares_of_the_lowest_empty_state_percent": {"Ti 3d": 82, "Y 4d": 10, "S 3p": 4, "the rest": 3}}, "ground_state": {"method": "r²SCAN", "program": "our DFT code", "energy_above_hull_meV_per_atom": 71, "magnetic_order": "antiferromagnetic"}, "notes_on_the_results": {"notes": ["Part of Y 4d lies far down, among the s bands, which pull its lower mark down to −13.4 eV, and can pull its centre too, which comes out at −5.16 eV, so neither is given as a value.", "Part of Ti 3d lies far down, among the s bands, which pull its lower mark down to −7.2 eV, so that isn't given as a value.", "The remaining notes are on the crystal's structure and ground state.", "Calculated moments can open a gap as narrow as this crystal's in one that is really a metal, as r²SCAN's do in TaSe₂, though a real gap may also be wider."]}, "run_times": {"this_property": ["Our DFT code, r²SCAN single point with density of states (28 atoms, 5×5×5 k-mesh, 9×9×9 k-mesh for the density of states, spin-polarised): 57 s on 16 vCPUs (AMD EPYC)."]}}